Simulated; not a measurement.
{"formula": "CrPd3H", "space_group": "Pm-3m", "property": "magnetic ground state among collinear orders", "method": {"name": "r²SCAN", "program": "dft", "known_error": "On metals of V to Ni other than oxides and halides in our tests, it told rightly whether a magnet has a net moment or is an antiferromagnet in 82 of 96, made strong magnets' net moments 14% too large on average, and gave moments to 13 of 22 that have no magnetic order. Its competing phases and elements may have used any of our builds. Put on one zero, their energies agreed within 0.13 meV per atom in nine of ten, but about one magnetic run in fifty ended in another state."}, "notes": ["The moments are spins alone, and a site's is that within a sphere whose radius is about 0.4 of its atom's shortest bond.", "Plain r²SCAN's moments in the antiferromagnetic metals that we tested were about right where the measured ones are large, but 1 to 2 μB too high where those are about 2 μB or less. Plain r²SCAN also gives moments, small or large, to many metals that have no magnetic order."], "caution": "Some of these results are doubtful; see the notes after them.", "values": {"magnetic_order": "antiferromagnetic", "kind_of_order_is_decided_in_this_method": true, "net_moment_μB_per_formula_unit": 0.0, "site_moments_μB": {"Cr": [3.62, -3.62]}, "list_of_orders": [{"order": "the ground state's order (spins opposed in all of the Cr–Cr pairs at 3.96 Å)", "energy_meV_per_magnetic_atom": -108}, {"order": "parallel spins", "energy_meV_per_magnetic_atom": 0}, {"order": "spins opposed in 2/3 of the Cr–Cr pairs at 3.96 Å", "energy_meV_per_magnetic_atom": 28}, {"order": "spins opposed in 1/3 of the Cr–Cr pairs at 3.96 Å", "energy_meV_per_magnetic_atom": 34}]}, "structure": {"cell": {"a": 3.959}, "sites": [["Cr", "1a", 0, 0, 0], ["Pd", "3c", 0, 0.5, 0.5], ["H", "1b", 0.5, 0.5, 0.5]], "relaxed_in": "r²SCAN", "starting_structure": "a calculated one from the Alexandria database"}, "ground_state": {"method": "r²SCAN", "program": "dft", "energy_above_hull_meV_per_atom": 0}, "notes_on_the_results": {"notes": ["By their coarse meshes of k-points, the list's energies can be several meV off.", "Spins are opposed in all of the Cr–Cr pairs at 3.96 Å and in none at 5.60 Å. The spins form alternating (111) layers, 2.3 Å apart.", "This is the lowest state found from four collinear starts. The list's distances and energies, per Cr, are from rougher runs with fewer k-points, on the structure relaxed from parallel spins. With the full k-points, and relaxed only where that promised a gain, this state lies 93 meV per Cr below parallel spins. Relaxing this order promised next to no gain, so its structure is the one to which the parallel start relaxed."]}}